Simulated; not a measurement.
{"series": "Mo_i in monolayer MoS₂", "what_changes": "the biaxial strain", "about": "These values are gathered from the members' own records, and the series may have further members that aren't given here. A pair of members is compared in the methods that have both. The methods disagree on it if two put it in opposite orders, each by more than any stated margin, and it's otherwise too close to tell if one is within that margin. Signs are counted likewise. A percentage is null where the mean size is within the margin. Agreement between methods doesn't show that they're right.", "quantities": [{"quantity": "the neutral defect's formation energy, with every element from its own phase, in eV", "methods_and_checks": ["Plane-wave DFT, of single defects or pairs in free-standing monolayers, in cells of 72 to 252 sites at Γ, with no spin–orbit coupling. Each charge's lowest shape and spin was searched for, and charged cells are corrected to a lone defect. HSE06, r²SCAN+rVV10 and rev-vdW-DF2 are relaxed on their own lattices. The screened hybrid, whose exact exchange follows the sheet's screening, is a single point on HSE06's structure. X_Y is X on a site of Y, v a vacancy, ad an adatom and i an interstitial. The levels missed their lab check, by about 15% of the gap against 12 that were measured on substrates, and ordered those no better than chance. HSE06's type of doping was right in 24 of 26 cases. No formation energy was checked against a measurement."], "members": [{"member": "-2%", "note": "At the charge 0 the same atoms were 1.8 eV lower as another defect, in HSE06, which isn't counted.", "HSE06": 5.17, "r²SCAN+rVV10": 5.03, "rev-vdW-DF2": 4.94}, {"member": "0%", "note": "At the charge 0 the same atoms were 0.9 eV lower as another defect, in HSE06, which isn't counted.", "HSE06": 4.43, "r²SCAN+rVV10": 4.31, "rev-vdW-DF2": 4.29}, {"member": "+2%", "HSE06": 3.63, "r²SCAN+rVV10": 3.53, "rev-vdW-DF2": 3.58}, {"member": "+4%", "HSE06": 2.79, "r²SCAN+rVV10": 2.72, "rev-vdW-DF2": 2.83}], "agreement": {"margin": 0.1, "all methods": {"on_each_member's_sign": {"agree": 4, "disagree": 0}, "on_each_pair's_order": {"agree": 6, "disagree": 0}}, "r²SCAN+rVV10 against HSE06": {"on_each_member's_sign": {"agree": 4, "disagree": 0}, "on_each_pair's_order": {"agree": 6, "disagree": 0}, "mean_difference": -0.107, "mean_absolute_difference_as_percent_of_the_mean_size": 2.7, "mean_absolute_difference_in_changes_between_members_as_percent_of_their_mean_size": 2.9}, "rev-vdW-DF2 against HSE06": {"on_each_member's_sign": {"agree": 4, "disagree": 0}, "on_each_pair's_order": {"agree": 6, "disagree": 0}, "mean_difference": -0.095, "mean_absolute_difference_as_percent_of_the_mean_size": 2.9, "mean_absolute_difference_in_changes_between_members_as_percent_of_their_mean_size": 11.3}}}, {"quantity": "the (+1/0) level, in eV above the middle of each method's own gap", "methods_and_checks": ["Plane-wave DFT, of single defects or pairs in free-standing monolayers, in cells of 72 to 252 sites at Γ, with no spin–orbit coupling. Each charge's lowest shape and spin was searched for, and charged cells are corrected to a lone defect. HSE06, r²SCAN+rVV10 and rev-vdW-DF2 are relaxed on their own lattices. The screened hybrid, whose exact exchange follows the sheet's screening, is a single point on HSE06's structure. X_Y is X on a site of Y, v a vacancy, ad an adatom and i an interstitial. The levels missed their lab check, by about 15% of the gap against 12 that were measured on substrates, and ordered those no better than chance. HSE06's type of doping was right in 24 of 26 cases. No formation energy was checked against a measurement."], "members": [{"member": "-2%", "note": "HSE06's gap is 2.50 eV. At the charge 0 the same atoms were 1.8 eV lower as another defect, in HSE06, which isn't counted.", "HSE06": -0.98, "screened hybrid": -0.95, "r²SCAN+rVV10": -0.89, "rev-vdW-DF2": -0.88}, {"member": "0%", "note": "HSE06's gap is 2.22 eV. At the charge 0 the same atoms were 0.9 eV lower as another defect, in HSE06, which isn't counted.", "HSE06": -0.69, "screened hybrid": -0.67, "r²SCAN+rVV10": -0.65, "rev-vdW-DF2": -0.69}, {"member": "+2%", "note": "HSE06's gap is 1.75 eV.", "HSE06": -0.54, "screened hybrid": -0.55, "r²SCAN+rVV10": -0.55, "rev-vdW-DF2": -0.58}, {"member": "+4%", "note": "HSE06's gap is 1.29 eV.", "HSE06": -0.46, "screened hybrid": -0.47, "r²SCAN+rVV10": -0.48, "rev-vdW-DF2": -0.52}], "agreement": {"margin": 0.1, "all methods": {"on_each_member's_sign": {"agree": 4, "disagree": 0}, "on_each_pair's_order": {"agree": 4, "disagree": 0, "too_close_to_tell": 2}}, "screened hybrid against HSE06": {"on_each_member's_sign": {"agree": 4, "disagree": 0}, "on_each_pair's_order": {"agree": 5, "disagree": 0, "too_close_to_tell": 1}, "mean_difference": 0.0075, "mean_absolute_difference_as_percent_of_the_mean_size": 2.6, "mean_absolute_difference_in_changes_between_members_as_percent_of_their_mean_size": 8.8}, "r²SCAN+rVV10 against HSE06": {"on_each_member's_sign": {"agree": 4, "disagree": 0}, "on_each_pair's_order": {"agree": 4, "disagree": 0, "too_close_to_tell": 2}, "mean_difference": 0.025, "mean_absolute_difference_as_percent_of_the_mean_size": 6.0, "mean_absolute_difference_in_changes_between_members_as_percent_of_their_mean_size": 22.2}, "rev-vdW-DF2 against HSE06": {"on_each_member's_sign": {"agree": 4, "disagree": 0}, "on_each_pair's_order": {"agree": 5, "disagree": 0, "too_close_to_tell": 1}, "mean_difference": 0.0, "mean_absolute_difference_as_percent_of_the_mean_size": 7.5, "mean_absolute_difference_in_changes_between_members_as_percent_of_their_mean_size": 30.4}}}, {"quantity": "the (0/-1) level, in eV above the middle of each method's own gap", "methods_and_checks": ["Plane-wave DFT, of single defects or pairs in free-standing monolayers, in cells of 72 to 252 sites at Γ, with no spin–orbit coupling. Each charge's lowest shape and spin was searched for, and charged cells are corrected to a lone defect. HSE06, r²SCAN+rVV10 and rev-vdW-DF2 are relaxed on their own lattices. The screened hybrid, whose exact exchange follows the sheet's screening, is a single point on HSE06's structure. X_Y is X on a site of Y, v a vacancy, ad an adatom and i an interstitial. The levels missed their lab check, by about 15% of the gap against 12 that were measured on substrates, and ordered those no better than chance. HSE06's type of doping was right in 24 of 26 cases. No formation energy was checked against a measurement."], "members": [{"member": "-2%", "note": "HSE06's gap is 2.50 eV. At the charge 0 the same atoms were 1.8 eV lower as another defect, in HSE06, which isn't counted.", "HSE06": 1.04, "screened hybrid": 1.06, "r²SCAN+rVV10": 1.05, "rev-vdW-DF2": 1.08}, {"member": "0%", "note": "HSE06's gap is 2.22 eV. At the charge 0 the same atoms were 0.9 eV lower as another defect, in HSE06, which isn't counted.", "HSE06": 1.13, "screened hybrid": 1.13, "r²SCAN+rVV10": 1.1, "rev-vdW-DF2": 1.08}, {"member": "+2%", "note": "HSE06's gap is 1.75 eV.", "HSE06": 1.13, "screened hybrid": 1.1, "r²SCAN+rVV10": 1.05, "rev-vdW-DF2": 1.04}, {"member": "+4%", "note": "No such level was found in or near the gap."}], "agreement": {"margin": 0.1, "all methods": {"on_each_member's_sign": {"agree": 3, "disagree": 0}, "on_each_pair's_order": {"agree": 0, "disagree": 0, "too_close_to_tell": 3}}, "screened hybrid against HSE06": {"on_each_member's_sign": {"agree": 3, "disagree": 0}, "on_each_pair's_order": {"agree": 0, "disagree": 0, "too_close_to_tell": 3}, "mean_difference": -0.00333, "mean_absolute_difference_as_percent_of_the_mean_size": 1.5, "mean_absolute_difference_in_changes_between_members_as_percent_of_their_mean_size": null}, "r²SCAN+rVV10 against HSE06": {"on_each_member's_sign": {"agree": 3, "disagree": 0}, "on_each_pair's_order": {"agree": 0, "disagree": 0, "too_close_to_tell": 3}, "mean_difference": -0.0333, "mean_absolute_difference_as_percent_of_the_mean_size": 3.6, "mean_absolute_difference_in_changes_between_members_as_percent_of_their_mean_size": null}, "rev-vdW-DF2 against HSE06": {"on_each_member's_sign": {"agree": 3, "disagree": 0}, "on_each_pair's_order": {"agree": 0, "disagree": 0, "too_close_to_tell": 3}, "mean_difference": -0.0333, "mean_absolute_difference_as_percent_of_the_mean_size": 5.5, "mean_absolute_difference_in_changes_between_members_as_percent_of_their_mean_size": null}}}]}